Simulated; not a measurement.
{"formula": "U2PtAl3", "space_group": "P6_3/mmc", "property": "plasma frequency and Fermi velocity", "method": {"name": "r²SCAN", "program": "The DFT code and BoltzTraP2 26.3.1", "known_error": "In our tests on 28 metals, its plasma frequencies missed the measured ones by 13% in the median and were mostly too high, most of all in the magnets Fe and FeSn, at 1.7 and 2.6 times the measured."}, "notes": ["BoltzTraP2 interpolated the bands from 198 irreducible k-points. The sums over the Fermi surface are at 300 K, without spin–orbit coupling. The plasma frequency is Drude's, unscreened. All electrons are taken to have one mean free path λ, which isn't calculated. Correlations that make electrons heavier are left out.", "In reality an actinide's 5f bands are much changed by spin–orbit coupling and by correlation, which are left out, so these figures are only a rough guide wherever those bands reach the Fermi level.", "These are the figures of the magnetic order that is given, and can change much with that order.", "The remaining notes are on the crystal's structure and ground state.", "A partly filled 5f shell has several states in r²SCAN, and a calculation can end in one that is up to 0.1 eV per atom above the lowest, with another gap and another ranking of the magnetic orders. In our tests, r²SCAN's volumes for metals with moments on uranium ran from 4% too small to 7% too large.", "DFT can miss strong correlation in the 5f bands of uranium, so the real states at the Fermi level may be quite different.", "r²SCAN can give a metal moments that are too large, or that the real one lacks, and can choose the wrong order."], "caution": "The crystal's structure or ground state is in some doubt; see the notes after the results.", "structure": {"cell": {"a": 5.611, "c": 8.204}, "sites": [["U", "4f", "1/3", "2/3", 0.0929], ["Pt", "2a", 0, 0, 0], ["Al", "6h", 0.8331, 0.6662, 0.25]], "relaxed_in": "r²SCAN", "starting_structure": "a calculated one from the Open Quantum Materials Database"}, "values": {"plasma_frequency_eV": 2.3, "rms_fermi_velocity_1e5_m_per_s": 2.08, "resistivity_times_mean_free_path_1e-16_ohm_m2": 22.8, "lowest_plasma_frequency_eV": 2.11, "highest_plasma_frequency_eV": 2.63, "resistivity_times_mean_free_path_along_best_axis_1e-16_ohm_m2": 15.7, "resistivity_times_mean_free_path_along_worst_axis_1e-16_ohm_m2": 29.4, "spin_polarisation_of_current_percent": -38}, "ground_state": {"method": "r²SCAN", "program": "dft", "energy_above_hull_meV_per_atom": 0, "magnetic_order": "ferromagnetic"}, "notes_on_the_results": {"notes": ["The plasma frequency is 2.11 eV in the ab plane and 2.63 along c, with a root mean square of 2.30.", "The resistivity times λ is 29.4 × 10⁻¹⁶ Ω m² in the ab plane and 15.7 along c, with a harmonic mean of 22.8.", "The mean plasma frequency is 1.28 eV for the majority spin and 1.91 eV for the minority spin, which add in squares. In these sums the two spins have 0.58 and 0.29 states per eV and atom, with root-mean-square velocities of 1.42 and 3.01 × 10⁵ m/s. With one relaxation time, the current's spin polarisation is 38%, in favour of the minority spin.", "The remaining notes are on the crystal's structure and ground state.", "The ground state's moments on uranium are the spins alone, without the orbital moments that spin–orbit coupling brings. The real moments on uranium, and their order, may be quite different, and in many such metals they vanish.", "Spin–orbit coupling takes the ground state's density of states at the Fermi level from 0.90 to 1.13 per eV per atom. So large a change may come from a sharp peak, and is then unreliable."]}, "run_times": {"this_property": ["r²SCAN single point with band energies, 5 runs (12 atoms, 600 k-points, spin-polarised): from 10 s (bands at 48 k-points) to 47 s (bands at 320 k-points) on 16 vCPUs, summing to 2.1 min.", "BoltzTraP2, band interpolation and Boltzmann transport, 3 runs (12 atoms): from 5 s (22 bands, 95 irreducible k-points) to 6 s (20 bands, 198 irreducible k-points) on 4 vCPUs (AMD EPYC), summing to 17 s.", "Together these used 34 vCPU-minutes."]}}